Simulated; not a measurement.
{"formula": "LuPt2Si", "space_group": "Pnma", "property": "dilute substitutional solute", "of": {"solute": "Fe"}, "method": {"name": "r²SCAN supercell, relaxed in a fixed cell and corrected for its strain", "program": "dft", "known_error": "In pure non-magnetic metals, plain r²SCAN missed 22 measured heats of solution by 0.13 eV on average and up to 0.5, 32 changes of volume by 0.6 Å³ and up to 3.8, with transition metals' the worst, and 18 bindings with a vacancy by 0.07 eV and up to 0.2, and all three heats at saturation were 0.3 to 0.7 eV too high; no compound was checked."}, "notes": ["One atom of Fe took the place of one of Si or Lu or Pt in a supercell of 64 atoms that repeats every 10.8 Å, and the atoms were relaxed in the fixed cell. Each of three unlike sites was calculated.", "The values leave out spin–orbit coupling."], "structure": {"cell": {"a": 7.169, "b": 6.93, "c": 5.421}, "sites": [["Lu", "4c", 0.0257, 0.25, 0.1352], ["Pt", "8d", 0.1833, 0.0503, 0.5912], ["Si", "4c", 0.3809, 0.25, 0.866]], "relaxed_in": "r²SCAN", "starting_structure": "a calculated one from the Materials Project"}, "values": {"replaces": "Si", "heat_of_solution_from_its_element_eV": 0.72, "chemical_potential_of_the_replaced_atom_for_that_heat_from_its_element_eV": -1.17, "heat_of_solution_at_saturation_eV": 0.75, "change_of_volume_Å3_per_solute_atom": 2.0, "solute_moment_μB": 3.2}, "ground_state": {"method": "r²SCAN", "program": "dft", "energy_above_hull_meV_per_atom": 0, "magnetic_order": "none"}, "notes_on_the_results": {"notes": ["Its heat of solution on Si is 0.72 eV, counted from ferromagnetic bcc Fe (space group Im-3m). That is for the growth of the host that favours the solute most, with a chemical potential, counted from the element at 0 K, of −1.17 eV for Si, in equilibrium with solid Lu₄Pt₁₂Si (structure by analogy) and solid Lu₃Pt₅Si (structure by analogy). The heat would be 0.83 eV on Lu and 1.07 eV on Pt, in the growth that favours each. So those differences needn't be site preferences. The Fe prefers the site of Si to that of Pt by 0.37 eV where the host is grown poorest in Si, the site of Lu to that of Pt by 0.24 eV where it is poorest in Lu, and the site of Lu to that of Pt by 0.22 eV where it is poorest in Pt. At saturation the heat on Si is 0.75 eV, with chemical potentials, counted from the elements at 0 K, of −0.03 eV for Fe and −1.17 eV for Si, in equilibrium with solid Fe₈Pt from our own calculations, solid Lu₄Pt₁₂Si (structure by analogy) and solid Lu₃Pt₅Si (structure by analogy). That heat depends on how stable solid Fe₈Pt, solid Lu₄Pt₁₂Si and solid Lu₃Pt₅Si really are, for which only a predicted structure was used. The higher the heat at saturation, the less dissolves. r²SCAN puts the magnetic metal Fe too low in energy beside many of its compounds, so a heat that is counted from it may be some tenths of an eV too high, above all where the solute loses its moment.", "With the Fe on Si, relaxing moves the nearest atoms: 6 Pt by 0.05 Å outwards on average; 3 Lu by 0.03 Å inwards on average. The Fe ends 0.09 Å off the site, and as nearest neighbours has 6 Pt at 2.53 to 2.59 Å and 3 Lu at 2.83 to 2.95 Å. By the cell's stress and the host's bulk modulus, each atom of Fe would swell the crystal by 2.0 Å³, or 12% of a mean atom's volume. The Fe has a moment of 3.19 μB. A real solute's may fluctuate or be screened, which this calculation can't show, and its size and heat depend on it. The cell has a net moment of 3.33 μB, along the solute's.", "On Lu the Fe would change the volume by −6.8 Å³, has a moment of 3.37 μB, and has 3 Si at 2.76 to 2.85 Å and 10 Pt at 2.85 to 3.58 Å. On Pt it would change the volume by −1.5 Å³, has a moment of 2.55 μB, and has 3 Si at 2.46 to 2.49 Å and 3 Pt at 2.67 to 2.77 Å.", "No site between the atoms was calculated. Each cell was relaxed again after the Fe had been pushed 0.3 Å off its place, so that no symmetry could hold it. That gained no more than 0.02 eV. A lower form may still have been missed. Zero-point motion and the entropy of vibrations are left out."]}, "run_times": {"this_property": ["Choice of a supercell: 2 s on 16 vCPUs (AMD EPYC).", "r²SCAN single point, 8 runs: from 30 s (16 atoms, 576 k-points) to 16 min (64 atoms, 144 k-points, spin-polarised) on 16 vCPUs (Intel Xeon), summing to 48 min.", "r²SCAN single point (64 atoms, 144 k-points, spin-polarised): 27 min on 32 vCPUs (Intel Xeon).", "r²SCAN relaxation in a fixed cell, 12 runs (64 atoms, 3×3×3 k-mesh): from 82 s (4 steps) to 18 min (spin-polarised, 6 steps) on 16 vCPUs (Intel Xeon), summing to 95 min.", "Together these used 52 vCPU-hours.", "Its runs, timed or not, include those on the perfect crystal, but not any shared ones behind its elements' energies and its competing phases."]}}